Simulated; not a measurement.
{"formula": "Mg2Au3Sn", "space_group": "P4/mmm", "property": "plasma frequency and Fermi velocity", "method": {"name": "r²SCAN", "program": "The DFT code and BoltzTraP2 26.3.1", "known_error": "In our tests on 28 metals, its plasma frequencies missed the measured ones by 13% in the median and were mostly too high, most of all in the magnets Fe and FeSn, at 1.7 and 2.6 times the measured."}, "notes": ["BoltzTraP2 interpolated the bands from 180 irreducible k-points. The sums over the Fermi surface are at 300 K, without spin–orbit coupling. The plasma frequency is Drude's, unscreened. All electrons are taken to have one mean free path λ, which isn't calculated. Correlations that make electrons heavier are left out."], "structure": {"cell": {"a": 3.452, "c": 9.483}, "sites": [["Mg", "2g", 0, 0, 0.1612], ["Au", "1c", 0.5, 0.5, 0], ["Au", "2h", 0.5, 0.5, 0.3085], ["Sn", "1b", 0, 0, 0.5]], "relaxed_in": "r²SCAN", "starting_structure": "a calculated one from the Alexandria database"}, "values": {"plasma_frequency_eV": 6.01, "rms_fermi_velocity_1e5_m_per_s": 10.7, "resistivity_times_mean_free_path_1e-16_ohm_m2": 15.5, "lowest_plasma_frequency_eV": 5.24, "highest_plasma_frequency_eV": 6.35, "resistivity_times_mean_free_path_along_best_axis_1e-16_ohm_m2": 14.2, "resistivity_times_mean_free_path_along_worst_axis_1e-16_ohm_m2": 18.9}, "ground_state": {"method": "r²SCAN", "program": "dft", "energy_above_hull_meV_per_atom": 81, "magnetic_order": "none"}, "notes_on_the_results": {"notes": ["The plasma frequency is 6.35 eV in the ab plane and 5.24 along c, with a root mean square of 6.01. On their own k-mesh, these sums have 0.23 states per eV and atom at the Fermi level.", "The resistivity times λ is 14.2 × 10⁻¹⁶ Ω m² in the ab plane and 18.9 along c, with a harmonic mean of 15.5."]}, "run_times": {"this_property": ["r²SCAN single point with band energies, 2 runs (6 atoms, 384 k-points): 14 s (bands at 180 k-points) and 16 s (bands at 84 k-points) on 4 vCPUs (AMD EPYC).", "r²SCAN single point with band energies (6 atoms, 384 k-points, bands at 320 k-points): 7 s on 16 vCPUs (AMD EPYC).", "BoltzTraP2, band interpolation and Boltzmann transport, 2 runs (6 atoms, 4 bands): 11 s (180 irreducible k-points) and 12 s (84 irreducible k-points) on 4 vCPUs (AMD EPYC).", "Together these used 5.4 vCPU-minutes."]}}